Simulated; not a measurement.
{"formula": "Ba3Al4O9", "space_group": "P-1", "property": "vacancy", "of": {"defect": "O vacancy", "site": ["O", "2i", 0.0386, 0.7902, 0.371], "charge": 0}, "method": {"name": "r²SCAN supercell, relaxed in a fixed cell", "program": "dft", "known_error": "In 25 pure metals the vacancy's energy was 0.3 eV from the measured one on average and up to 1.1 eV off, and O's in twelve oxides 0.8 eV and up to 1.9; no alloy or metallic compound was checked, and of magnetic compounds only two oxides, whose O vacancies were 0.3 and 0.9 eV too high."}, "notes": ["It is in a supercell of 96 atoms that repeats every 12.1 Å.", "In the compound the chemical potential of O is at most its element's, and wherever it is lower, the vacancy costs less by as much.", "Only the neutral defect was calculated, though in a crystal with a gap a charged one may cost less.", "An element's sites are numbered in the order in which the structure lists them.", "The remaining notes are on the crystal's structure and ground state.", "The gap in r²SCAN is typically 20 to 30% too narrow, by our tests."], "structure": {"cell": {"a": 6.934, "b": 8.154, "c": 9.764, "alpha": 85.05, "beta": 73.61, "gamma": 73.7}, "sites": [["Ba", "2i", 0.0485, 0.0545, 0.1945], ["Ba", "2i", 0.1764, 0.5607, 0.1523], ["Ba", "2i", 0.3032, 0.2176, 0.4627], ["Al", "2i", 0.2607, 0.7221, 0.433], ["Al", "2i", 0.3338, 0.5581, 0.7323], ["Al", "2i", 0.414, 0.1848, 0.8057], ["Al", "2i", 0.4339, 0.8225, 0.9112], ["O", "2i", 0.0386, 0.7902, 0.371], ["O", "2i", 0.2044, 0.6995, 0.6196], ["O", "2i", 0.2317, 0.382, 0.7913], ["O", "2i", 0.2809, 0.0292, 0.8796], ["O", "2i", 0.2953, 0.6813, 0.8825], ["O", "2i", 0.3101, 0.2308, 0.1939], ["O", "2i", 0.3985, 0.5183, 0.3546], ["O", "2i", 0.4162, 0.7982, 0.0947], ["O", "2i", 0.4236, 0.8656, 0.3731]], "relaxed_in": "r²SCAN", "starting_structure": "a guess, made by putting other elements into another crystal's structure, and relaxing or resizing it with learned potentials"}, "values": {"formation_energy_with_its_atom_put_in_its_element_eV": 6.37, "the_same_with_no_atom_moved_eV": 6.51, "element_as": "O₂ molecules", "change_of_net_moment_muB": 0.0}, "ground_state": {"method": "r²SCAN", "program": "dft", "energy_above_hull_meV_per_atom": 0, "magnetic_order": "none"}, "notes_on_the_results": {"notes": ["Of the sites that DFT relaxed, the cheapest is O1.", "Relaxing moves the nearest atom, Al, by 0.11 Å inwards.", "The crystal's gap in r²SCAN is 4.42 eV, and the vacancy leaves 2.0 electrons in it, about 2.7 eV above the valence band.", "A learned potential (PET-OMat) gave DFT its first guesses, and found no other low minimum by pushing the atoms around this vacancy. Also relaxed: O6, 0.02 eV higher (its largest move is O's 0.11 Å and its highest filled level lies about 2.8 eV above the valence band); O4, 0.14 eV higher (its largest move is O's 0.19 Å and its highest filled level lies about 1.7 eV above the valence band); O2, 0.15 eV higher (its largest move is Al's 0.18 Å and its highest filled level lies about 1.7 eV above the valence band); O8, 0.21 eV higher; O3, 0.22 eV higher; O5, 0.24 eV higher; O7, 0.26 eV higher; O9, 0.41 eV higher."]}, "run_times": {"this_property": ["The learned potential PET-OMat, relaxations of a supercell with a vacancy (95 atoms, 9 defect positions): 2.3 min on 16 vCPUs (AMD EPYC).", "r²SCAN relaxation in a fixed cell, 11 runs (8 k-points): from 50 s (96 atoms, 5 steps) to 64 s (95 atoms, 7 steps) on 16 vCPUs, summing to 11 min.", "r²SCAN single point, 34 runs: from 9 s (32 atoms, 24 k-points) to 87 s (95 atoms, 18 k-points) on 16 vCPUs (AMD EPYC), summing to 29 min.", "Together these used 11 vCPU-hours.", "Its runs, timed or not, include those on the perfect crystal, but not any shared ones behind its element's energy."]}}